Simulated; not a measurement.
{"formula": "SrCo2Si2", "space_group": "I4/mmm", "property": "optical response and colour of a metal", "method": {"name": "r²SCAN", "program": "dft", "known_error": "In our tests on 21 metals, its reflectance near 633 nm missed the measured one by 4 percentage points in the median, but by 19 to 28 in copper, TiN and AuAl₂, and in an earlier test by 38 in VN."}, "notes": ["The spectrum is that of independent particles, without local fields or spin–orbit coupling. The free electrons' damping isn't calculated, but taken as 0.1 eV. The transitions between bands are smeared by 0.1 eV, and their lifetimes, which would smooth peaks and dips, are left out.", "A reflectance is a flat surface's at normal incidence, and the colour is that of its mirror reflection in daylight. They and ε are means over polarisations. The film is free-standing and has that mean ε, and the sunlight is AM1.5G. The sphere is far smaller than the wavelength, and a value for a range is a mean over photon energy. The dip is the lowest clear local minimum from 390 to 750 nm, and its place is only rough.", "The lowest plasmon is taken as the first energy at which ε₁ rises through zero with an ε₂ under 2, or under 5 if that zero is sharp. The strongest peak of energy loss can lie far higher. Over 8 eV ε₁ often grazes zero, so the plasmon can be many eV wide, and another zero could have counted. Its energy hasn't been tested against measurement."], "structure": {"cell": {"a": 3.905, "c": 10.836}, "sites": [["Sr", "2a", 0, 0, 0], ["Co", "4d", 0, 0.5, 0.25], ["Si", "4e", 0, 0, 0.3516]], "relaxed_in": "r²SCAN", "starting_structure": "a calculated one from the Materials Project"}, "values": {"unscreened_plasma_energy_of_free_electrons_eV": 3.69, "least_unscreened_plasma_energy_over_polarisations_eV": 3.35, "polarisation_of_plasmon_and_onset": "along c", "lowest_plasmon_eV": 15.49, "interband_onset_eV": null, "reflectance_percent": {"450 nm": 40, "550 nm": 45, "633 nm": 43, "650 nm": 43}, "permittivity_at_633_nm": {"ε1": 3.3, "ε2": 13}, "dip_in_reflectance": {"wavelength_nm": 420, "reflectance_percent": 38}, "interband_ε2": {"0.5 eV": 19, "0.75 eV": 21, "1 eV": 23, "1.25 eV": 25, "1.5 eV": 17, "2 eV": 13, "3 eV": 9.9, "5 eV": 6.7}, "colour_CIELAB": {"L*": 72, "a*": 0, "b*": 5, "C*": 5}, "sunlight_absorbed_by_an_opaque_piece_percent": 51, "daylight_through_a_10_nm_film_percent": 34, "width_of_hyperbolic_range_eV": 0.0, "absorption_of_a_small_sphere_in_water_um2_per_um3": {"400 to 700 nm": 17, "700 to 1350 nm": 8.0}, "mean_interband_ε2_from_800_to_2500_nm": 21}, "ground_state": {"method": "r²SCAN", "program": "dft", "energy_above_hull_meV_per_atom": 0, "magnetic_order": "none"}, "notes_on_the_results": {"notes": ["The free electrons' plasma energy is 3.69 eV (3.3 across c and 4.3 along c). The plasmon is given for light polarised along c, where the crystal conducts best. That polarisation's ε₁ first rises through zero at 1.64 eV, but with an ε₂ of 6.2 that is too damped to count as a plasmon. The lowest zero that is sharp, or has little loss, is the plasmon at 15.49 eV.", "Up to 8 eV, the mean ε₂ of the transitions between bands has a local peak of 25 at 1.2 eV. For light polarised along c, the ε₂ of the transitions between bands is already over 1 at 0.3 eV, the lowest energy that is looked at, so no onset is given. A clear window, in which it stays under 1 just above the plasmon, is looked for only where the plasmon lies under 5 eV.", "At 633 nm, depending on the polarisation, it reflects 46% across c and 38% along c, a contrast of 8 points.", "Between 0.5 and 5 eV, a small sphere of it in water absorbs with its most prominent peak at 1.60 eV, where its cross-section for each volume is 14 μm² per μm³ and ε is −1.2 + 6.5i for the polarisation that absorbs most. By 5 eV that cross-section has risen further, to 65. The sphere's plasmon needs ε₁ near −3.5 and a small ε₂.", "From 3.08 eV to 4.47 eV, ε₁ is negative for one polarisation and positive for another, and that is the widest of several such stretches. But to count as hyperbolic it has to be larger in size than ε₂ in both, and no such range is 0.05 eV wide. Within that stretch it comes nearest at 4.20 eV, where ε is −1.7 + 6.5i across c and 3.2 + 12i along c."]}, "run_times": {"this_property": ["r²SCAN single point with independent-particle optics (5 atoms, 800 k-points, 41 empty bands): 4.3 min on 4 vCPUs (Intel Xeon)."]}}